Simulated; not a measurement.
{"material": "amorphous In₀.₆Zn₀.₄O₁.₃ on GaN", "family": "amorphous insulators on GaN and silicon carbide", "design": {"channel": "GaN", "host": "In", "guest": "Zn", "share": 0.4, "nitrogen": 0}, "what": "band alignment of amorphous In₀.₆Zn₀.₄O₁.₃ on GaN(0001)", "method": "The line-up is the mean of 10 stacks in r²SCAN, and the insulator's edges are the median of 6 vibrating cells in dielectric-dependent PBE0. All were quenched with the learned potential PET-MAD. The channel's edges are HSE06's, with spin–orbit coupling. The code is our DFT code, but for the channel's lattice and spin–orbit shift and the permittivity, which are VASP's. The interfaces are abrupt, with no interlayer. A stack has a gap if r²SCAN gives it over 0.3 eV at its one k-point. The others are averaged in, and the barriers are unsound if they are the majority. The optical permittivity is from r²SCAN in VASP.", "check_against_measurements": {"summary": "Barriers for holes were compared with 18 photoemission values from three groups, mostly of simple oxides on GaN. A change of insulator within one group's values was 0.63 eV off, against 1.03 eV for predicting no change, but among the metal oxides alone it was hardly better than predicting no change. Barriers for electrons failed the same check (1.6 eV off, no better than no change), and oxynitrides, the interface's own dipole and the other properties are unchecked.", "properties": {"barrier for holes": {"bar": "missed, with an error in a change of 0.63 eV, where 0.5 was allowed and predicting no change gives 1.03", "least_change_taken_as_resolved": "0.65 eV"}}, "failed": {"barrier for electrons": "an error in a change of 1.63 eV, against a bar of 0.50 and 1.60 for predicting no change"}}, "known_limit": "Against 12 measured cases on GaN and SiC, ten of this method's conduction edges were within about 0.8 eV, as often high as low. MgO's was about 3 eV too low, and that of an oxide of Al and Ti 1.5 eV too high. So a change in the barrier for electrons between insulators was no better than predicting none.", "caveats": ["By our own rule, a cell is partly crystallised if its cations' strongest Bragg peak is over half a perfect crystal's. Glassy ones have 0.15 to 0.4 of it, and some lie between.", "The hybrid's gaps of these glasses can miss those of real films by about 2 eV either way. Silica's is 9.9 eV against a measured 8.9 (Afanas'ev and Stesmans, 2000), and MgO's barriers on GaN are 2.3 eV for holes and 0.1 for electrons, against a measured 1.2 and 2.8 (Supardan and colleagues, 2019)."], "percent_of_stacks_with_a_gap": 90.0, "channel_gap_ev": 3.154, "values": {"electron_barrier_ev": -1.506, "hole_barrier_ev": 0.678, "insulator_gap_ev": 2.326, "density_g_cm3": 6.324, "optical_permittivity": 4.652}, "standard_errors_of_sampling": {"electron_barrier_ev": 0.076, "hole_barrier_ev": 0.085, "insulator_gap_ev": 0.056, "density_g_cm3": 0.047, "optical_permittivity": 0.056}, "partly_crystallised_but_counted_with_the_rest": {"stacks": "2 of 10", "cells_of_the_glass": "0 of 6"}, "definitions": "The barrier for holes is the channel's valence edge less the insulator's, and that for electrons is the insulator's conduction edge less the channel's. By our own rule, the glass's valence edge passes over one filled level for every 20 anions, which in oxides usually puts it 0.2 to 0.7 eV under the highest, and with nitrogen can put it further. Its conduction edge passes over up to as many empty levels that are spread over fewer than ten atoms.", "run_times": ["r²SCAN and HSE06 on the channel's crystal in our DFT code (4 atoms): 11 s on 16 vCPUs (Intel Xeon).", "melt, quench and vibrations of the glass with PET-MAD, 6 runs (122 atoms): 1,154 to 4,194 s each on 4 vCPUs (AMD EPYC, Intel Xeon).", "r²SCAN relaxation of the glass in our DFT code, 6 runs (122 atoms): 116 to 1,095 s each on 16 vCPUs (AMD EPYC, Intel Xeon).", "levels of the glass in our DFT code, once with HSE06 and twice with dielectric-dependent PBE0, 6 runs (122 atoms): 378 to 1,961 s each on 16 vCPUs (AMD EPYC, Intel Xeon).", "melt and quench of the insulator on the channel with PET-MAD, 10 runs (308 atoms): 1,093 to 2,309 s each on 16 vCPUs (AMD EPYC, Intel Xeon).", "r²SCAN relaxation of the stack in our DFT code, 10 runs (398 atoms): 388 to 979 s each on 16 vCPUs (AMD EPYC, Intel Xeon)."]}